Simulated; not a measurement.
{"step": "CHNH2* → CNH2* + H*", "face": "CsCl-type RuSi(110)", "about": "Part of a network of reactions for the thermal atomic layer deposition of RuSi on itself. The slab was cut from the crystal at rev-vdW-DF2's lattice (a = 2.931 Å), and is 6.3 Å thick, with its lowest 50% of atoms held and Ru and Si outermost. In rev-vdW-DF2 it had the lowest surface energy of 8 endings of 5 low-index faces that aren't polar, each in its smallest cell, at chemical potentials midway between those of the film's equilibria with its two neighbouring solids. In rev-vdW-DF2's tests of this slab with Cl, CO and an adatom, a finer k-mesh than the energies' moved an energy of adsorption by up to 0.03 eV (1.5%), a wider cell (where the site was the same) by 0.02 eV (1.1%), and more held layers by 0.04 eV (2.2%), where the percentages are of those energies' mean size. The film is taken to be this form of the crystal, though it may grow in another, or be amorphous.", "method": "Plane-wave PAW DFT in our DFT code. rev-vdW-DF2 made the structures and vibrations, from starts that learned potentials proposed, and r²SCAN+rVV10, optB88-vdW and RPBE are single points on those structures. optB88-vdW is close kin to rev-vdW-DF2, so their agreement shows little, and RPBE has no dispersion, so it binds large fragments too weakly. A star marks what is adsorbed. Each fragment is alone in its cell on a clean face, where a film that grows is crowded and rough. Energies are electronic, with no zero-point energy unless they say so. The slab is Ru32Si32, with its lowest 32 atoms held, in a cell of 0.97 nm² by 22.5 Å, with a dipole correction. Its k-mesh is 2×2 shifted for structures and 3×3 for energies, which are extrapolated from a Gaussian smearing of 0.2 eV. Each energy had a search for lower electronic states. rev-vdW-DF2's also tested for a magnet, and the other methods have spin only where it found one. Wavenumbers are with the slab held still, so by the reduced mass the stretch of a bond to one of its atoms is too low, by up to about half where that atom is much the lighter. Reactants and products are each at their lowest found, and apart, from runs that aren't among those timed here. Atoms count as bonded within 1.22 times the sum of their covalent radii plus 0.1 Å, and hollows of different stacking aren't told apart.", "search": "The learned potential PET-MAD began 18 scans and 40 guesses with the bonds half made, and refined the lowest, which it also tried at 24 other places. Another learned potential climbed from 32 copies of the lowest tops. DFT tried 1 of the lowest paths, and a lower one may exist. Moves between sites and conformers are taken to be faster than the step. One calculator jumped between all these structures, which is the likely cause of any warning on its trajectory's energy.", "known_errors": ["Against 15 barriers of small molecules on Ru, Rh, Ir and NiAl, derived from measurements (three are those of functionals that match molecular beams, one of them RPBE), the mean absolute error was 0.41 eV (46% of the mean size) in rev-vdW-DF2, 0.50 (55%) in r²SCAN+rVV10, 0.35 (39%) in optB88-vdW and 0.16 (18%) in RPBE. On average rev-vdW-DF2 put the 7 from the gas 0.56 eV (77%) too low, the 5 splittings on the surface 0.29 eV (31%) too low and the 3 recombinations 0.28 eV (22%) too high. In rev-vdW-DF2, 29 differences between them of over 0.2 eV (0.87 on average) were 58% off, and 86% had the right sign. So rev-vdW-DF2 missed our pass mark (0.2 eV and 25%, with differences under 50% off and 85% right in sign). RPBE met it. Trends between faces are barely tested. No measured case had a halogen, a precursor or a large ligand, or was on Mo or a silicide.", "A random 162 steps were searched again on PET-MAD alone, about three times as hard and from another seed. In rev-vdW-DF2 its top was over 0.1 eV lower (about 14% of a typical barrier) in 24, and that much higher in 11. Only 10 of the lower ones were converged saddles that lead to the products, and those were at most 0.5 eV lower.", "As a test of the program alone, VASP made r²SCAN+rVV10 single points on the same structures for 1099 steps of smaller fragments without spin. Its barriers differed from our DFT code's by a mean 0.004 eV (0.6% of their mean size), and by at most 0.03."], "outcome": "The top is a saddle that was converged on DFT's forces, with a negative curvature along its mode. DFT relaxations from its two sides gave the structures before and after it. Those could stop at 0.05 eV/Å, so either may be a shelf and no true minimum.", "top_above_the_reactants_eV": {"rev-vdW-DF2": 0.45, "r²SCAN+rVV10": 0.37, "optB88-vdW": 0.58, "RPBE": 0.81, "range": "0.44 eV, 80% of their mean size (0.21 eV without RPBE)"}, "reaction_energy_eV": {"rev-vdW-DF2": 0.06, "r²SCAN+rVV10": -0.01, "optB88-vdW": 0.15, "RPBE": 0.41, "range": "0.42 eV, 267% of their mean size (0.16 eV without RPBE)", "signs": "too near zero to tell"}, "rates": {"about": "By transition-state theory, at kT/h over the highest in free energy of the top and the two sides, with no tunnelling, diffusion or count of equivalent paths. Where two fragments meet, a constant is per site, and is to be multiplied by both coverages. The adsorbate's atoms vibrate harmonically on a rigid slab, with imaginary modes and those under 50 cm⁻¹ raised to that, which understates the entropy of what is loosely bound.", "°C": [200, 300, 400], "forward": {"rev-vdW-DF2_zero_point_change_to_the_top_eV": -0.12, "rev-vdW-DF2_prefactor_over_the_top_at_300_°C_per_s": "5.1e+11", "log10_rate_constant_per_s": {"rev-vdW-DF2": [8.2, 8.8, 9.3], "r²SCAN+rVV10": [9.0, 9.5, 9.8], "optB88-vdW": [6.8, 7.6, 8.3], "RPBE": [4.3, 5.6, 6.5], "range": [4.7, 3.9, 3.3], "range_without_RPBE": [2.2, 1.9, 1.5]}}, "backward": {"rev-vdW-DF2_zero_point_change_to_the_top_eV": 0.0, "rev-vdW-DF2_prefactor_over_the_top_at_300_°C_per_s": "4.2e+12", "log10_rate_constant_per_s": {"rev-vdW-DF2": [8.5, 9.2, 9.7], "r²SCAN+rVV10": [8.5, 9.2, 9.7], "optB88-vdW": [8.0, 8.9, 9.4], "RPBE": [8.4, 9.1, 9.7], "range": [0.5, 0.3, 0.3], "range_without_RPBE": [0.5, 0.3, 0.3]}}}, "in_rev-vdW-DF2": {"apart": {"CHNH2*": "C to 1 Ru", "CNH2*": "C to 2 Ru and 1 Si; N to 1 Ru", "H*": "H to 1 Ru"}, "along_the_path": {"before": {"eV_against_the_top_on_the_structures_mesh": -0.2, "parting_C1–H2_Å": 1.15, "bonded": "C to 2 Ru and 1 Si; H to 1 Ru; N to 1 Ru"}, "top": {"eV_against_the_top_on_the_structures_mesh": 0.0, "parting_C1–H2_Å": 1.53, "bonded": "C to 2 Ru and 1 Si; H to 1 Ru; N to 1 Ru"}, "after": {"eV_against_the_top_on_the_structures_mesh": -0.34, "parting_C1–H2_Å": 2.4, "bonded": "C to 2 Ru and 1 Si; H to 1 Ru; N to 1 Ru"}}, "at_the_top": {"bonds_to_the_slab_Å": {"C1–Si(s)": [1.85], "C1–Ru(s)": [2.05, 2.13], "H2–Ru(s)": [1.69], "N3–Ru(s)": [2.25]}, "own_bonds_Å": {"C1–N3": 1.4, "N3–H4": 1.02, "N3–H5": 1.02}, "bader_charge_e": -0.82, "bader_charges_e": {"C1": -0.52, "H2": -0.05, "N3": -1.05, "H4": 0.41, "H5": 0.41}, "work_function_eV": {"clean": 5.14, "with_it": 4.2}, "d_band_centre_of_the_bonded_atoms_when_clean_eV": -1.33, "largest_move_of_a_slab_atom_Å": 0.32, "wavenumbers_cm-1": "743i 211 241 387 464 592 618 659 739 1128 1198 1558 1796 3339 3447", "structure_Å": "C1 0.00 0.00 1.06; H2 -0.30 -1.41 1.58; N3 0.87 0.51 2.03; H4 0.62 1.40 2.48; H5 1.35 -0.15 2.64; Si(s) -1.20 0.94 0.01; Ru(s) 1.69 0.65 -0.06; Ru(s) 0.05 -1.73 -0.04"}}, "run_times": ["a search for a fragment's poses with the learned potential PET-MAD (69 atoms): 116 s on 16 vCPUs (AMD EPYC).", "a search for a step's saddles with the learned potential PET-MAD (69 atoms): 560 s on 16 vCPUs (Intel Xeon).", "rev-vdW-DF2 search for a saddle and its ends in our DFT code, with the learned potential PET-MAD choosing the steps (69 atoms): 204 s on 16 vCPUs (AMD EPYC).", "rev-vdW-DF2 relaxation of a slab in our DFT code (64 atoms): 22 s on 16 vCPUs (AMD EPYC).", "rev-vdW-DF2 single point on a slab in our DFT code, with a search for lower electronic states, 3 runs (64 to 69 atoms): 13 to 231 s each on 16 vCPUs (AMD EPYC, Intel Xeon).", "r²SCAN+rVV10 single point on a slab in our DFT code, with a search for lower electronic states, 2 runs (64 to 69 atoms): 57 to 66 s each on 16 vCPUs (AMD EPYC).", "optB88-vdW single point on a slab in our DFT code, with a search for lower electronic states, 2 runs (64 to 69 atoms): 25 to 30 s each on 16 vCPUs (AMD EPYC).", "RPBE single point on a slab in our DFT code, with a search for lower electronic states, 2 runs (64 to 69 atoms): 15 to 21 s each on 16 vCPUs (AMD EPYC).", "searches for saddles and their ends with a learned potential, and not DFT (69 atoms): 6 s on one shared H100.", "rev-vdW-DF2 force constants of an adsorbate by finite differences in our DFT code (69 atoms): 299 s on 16 vCPUs (AMD EPYC)."]}